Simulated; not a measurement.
{"formula": "KTe3O6F", "space_group": "R-3", "property": "band gap under pressure", "method": {"name": "r²SCAN, from cells of slightly less and more volume with the shape and atoms relaxed, at 0 K", "program": "dft", "known_error": "In our tests of r²SCAN on nine mostly stiff crystals without moments, the gap's dE/d ln V was on average 1.0 eV from the measured one and its dE/dP 7 meV per GPa, though a soft crystal's error per GPa can be many times that."}, "notes": ["The slopes leave out spin–orbit coupling, which can change them.", "The remaining notes are on the crystal's structure and ground state.", "The gap in r²SCAN is typically 20 to 30% too narrow, by our tests."], "caution": "Some of these results are doubtful; see the notes after them.", "values": {"gap_slope_with_pressure_meV_per_GPa": -30.6, "gap_slope_with_log_volume_eV": 0.86, "least_direct_gap_slope_with_log_volume_eV": -0.02, "hydrostatic_bulk_modulus_GPa": 28.0}, "structure": {"cell": {"a": 9.461, "c": 14.125}, "sites": [["K", "6c", 0, 0, 0.1541], ["Te", "18f", 0.018, 0.2649, 0.6291], ["O", "18f", 0.0343, 0.4749, 0.6213], ["O", "18f", 0.0363, 0.5705, 0.9204], ["F", "6c", 0, 0, 0.3431]], "relaxed_in": "r²SCAN", "starting_structure": "a measured one from the Crystallography Open Database"}, "ground_state": {"method": "r²SCAN", "program": "dft", "energy_above_hull_meV_per_atom": 0, "band_gap_eV": 3.68, "band_gap_with_spin_orbit_eV": 3.63, "magnetic_order": "none"}, "notes_on_the_results": {"notes": ["With 2% less and more volume (steps of 0.02 in ln V), and the shape and atoms relaxed, the pressure changes by +0.61 and −0.51 GPa, which is a bulk modulus of 28.0 GPa. Each 1% of volume changes a by 0.10% and c by 0.80%.", "The r²SCAN gap changes by −19 meV when squeezed and by +15 meV when stretched, so dE/d ln V is 0.86 eV and dE/dP is −30.6 meV per GPa.", "The least direct gap changes by 0 meV when squeezed and by −1 meV when stretched, so its dE/d ln V is −0.02 eV and its dE/dP is 0.8 meV per GPa.", "A slope of under 1 eV in the volume is within the method's error, so even its sign is unsure."]}, "run_times": {"this_property": ["r²SCAN relaxation in a fixed cell, 5 runs (22 atoms, 5×5×5 k-mesh): from 15 s (3 steps) to 34 s (6 steps) on 16 vCPUs (AMD EPYC), summing to 2.1 min.", "r²SCAN single point with band energies, 3 runs (22 atoms, 32 k-points): from 8 s (bands at 31 k-points) to 10 s (bands at 33 k-points) on 16 vCPUs (AMD EPYC), summing to 26 s.", "Together these used 40 vCPU-minutes."]}}